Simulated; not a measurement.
{"formula": "ZrGeSe3S", "space_group": "Cmc2_1", "property": "relaxed structure and formation energy", "method": {"name": "r²SCAN+rVV10", "program": "dft", "known_error": "On layered crystals in our tests, it missed measured formation enthalpies by 0.08 eV per atom and volumes by 1.9% on average."}, "notes": ["A learned potential took the relaxation's first steps, and DFT finished it. No distortion of lower symmetry was looked for, except any that an order of spins or orbitals brings, so the crystal may be unstable against one.", "The hull is built from a list of measured and predicted phases of these elements, in the same method. Most of those were relaxed by a learned potential and then loosely by DFT, which in a few left the potential's cell as it was.", "In our tests the cohesive energies of 22 transition metals missed by 0.4 eV per atom on average, and a compound carries its elements' errors in proportion.", "A label such as Se1 counts that element's sites, in the structure's order.", "Our list of phases has no other structure of this formula, so none was compared."], "caution": "Some of these results are doubtful; see the notes after them.", "structure": {"cell": {"a": 3.7, "b": 14.891, "c": 10.46}, "sites": [["Zr", "4a", 0, 0.1506, 0], ["Ge", "4a", 0, 0.2769, 0.2042], ["Se", "4a", 0, 0.1158, 0.7324], ["Se", "4a", 0, 0.2228, 0.4255], ["Se", "4a", 0, 0.4842, 0.4804], ["S", "4a", 0, 0.4042, 0.6603]], "relaxed_in": "r²SCAN+rVV10", "before_relaxation": {"source": "a calculated one from the Open Quantum Materials Database", "space_group": "Cmc2_1", "cell": {"a": 3.727, "b": 16.23, "c": 10.565}, "sites": [["Zr", "4a", 0, 0.1561, 0], ["Ge", "4a", 0, 0.2748, 0.2037], ["Se", "4a", 0, 0.1244, 0.7322], ["Se", "4a", 0, 0.2272, 0.428], ["Se", "4a", 0, 0.4686, 0.4813], ["S", "4a", 0, 0.3947, 0.6602]]}}, "values": {"formation_energy_eV_per_atom": -0.94, "energy_above_hull_meV_per_atom": 52, "cohesive_energy_eV_per_atom": 4.48, "band_gap_eV": 0.88, "gap_is_direct": false, "least_direct_gap_eV": 0.92, "density_g_per_cm3": 4.99, "volume_Å3_per_atom": 24.02, "magnetic_order": "none", "dimensions_of_bonding": 2, "is_polar": true, "nearest_neighbours_Å": {"Se–S": 2.23, "Ge–Se": 2.45, "Zr–S": 2.63}, "neighbours": {"Zr": "2 S at 2.63 Å, 5 Se (2 at 2.74, 2 at 2.75 and 1 at 2.85 Å) and 1 Ge at 2.85 Å", "Ge": "3 Se (1 at 2.45 and 2 at 2.46 Å) and 1 Zr at 2.85 Å [GeSe₃, with angles of 96 and 97°]", "Se1": "2 Ge at 2.46 Å (97° apart) and 1 Zr at 2.85 Å", "Se2": "1 Ge at 2.45 Å and 2 Zr at 2.75 Å", "Se3": "1 S at 2.23 Å and 2 Zr at 2.74 Å", "S": "1 Se at 2.23 Å and 2 Zr at 2.63 Å"}, "shortest_distances_of_other_pairs_Å": {"Zr–Zr": 3.7, "Ge–Ge": 3.7}, "lowest_mixture_of_other_formulas": [{"formula": "GeSe2", "space_group": "I-42d", "share_of_atoms": 0.5, "formation_energy_eV_per_atom": -0.301, "structure_is_from": "the Materials Project"}, {"formula": "ZrS2", "space_group": "P-3m1", "share_of_atoms": 0.25, "formation_energy_eV_per_atom": -1.796, "structure_is_from": "the Materials Project"}, {"formula": "ZrSe2", "space_group": "P-3m1", "share_of_atoms": 0.25, "formation_energy_eV_per_atom": -1.57, "structure_is_from": "the Materials Project"}], "energy_above_that_mixture_meV_per_atom": 52}, "notes_on_the_results": {"notes": ["The strongest bonds, judged by their lengths, form layers, and the shortest contact between those is Se–S at 3.73 Å.", "The formation energy is relative to ω-Zr (lower in r²SCAN+rVV10 than its usual form), diamond Ge, trigonal Se and orthorhombic S₈.", "No moments survive from a start with parallel spins.", "The band gap is indirect, from the zone-boundary point k = (0, 1, 0) to the zone-boundary point k = (0, 0, 0.5). The least direct gap lies at the zone-boundary point k = (0, 1, 0). Here k is in the reciprocal axes of the conventional cell.", "At its size, the gap in r²SCAN+rVV10 is typically 20 to 40% too narrow, by our tests, and can be under half the real one."]}, "run_times": {"relaxation_and_ground_state": ["The learned potential PET-MAD, first guess at the structure, which DFT may not use (12 atoms): 12 s on 4 vCPUs (AMD EPYC).", "r²SCAN+rVV10 single point, 2 runs (12 atoms): 1.9 min (48 k-points, spin-polarised) and 1.9 min (160 k-points) on 4 vCPUs (Intel Xeon).", "r²SCAN+rVV10 relaxation, 2 runs (12 atoms): 39 s (144 k-points, 2 steps) and 80 s (81 k-points, 11 steps) on 16 vCPUs (AMD EPYC).", "r²SCAN+rVV10 single point with band energies (12 atoms, 96 k-points, bands at 100 k-points): 25 s on 16 vCPUs (AMD EPYC).", "r²SCAN+rVV10 single point with band energies (12 atoms, 96 k-points, bands at 8 k-points): 47 s on 4 vCPUs (Intel Xeon).", "Together these used 57 vCPU-minutes."]}}